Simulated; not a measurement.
{"formula": "Na4TeO5", "space_group": "P-1", "property": "band gap under pressure", "method": {"name": "r²SCAN, from cells of slightly less and more volume with the shape and atoms relaxed, at 0 K", "program": "dft", "known_error": "In our tests of r²SCAN on nine mostly stiff crystals without moments, the gap's dE/d ln V was on average 1.0 eV from the measured one and its dE/dP 7 meV per GPa, though a soft crystal's error per GPa can be many times that."}, "notes": ["The slopes leave out spin–orbit coupling, which can change them.", "The remaining notes are on the crystal's structure and ground state.", "The gap in r²SCAN is typically 20 to 30% too narrow, by our tests."], "structure": {"cell": {"a": 5.673, "b": 5.7, "c": 8.502, "alpha": 101.64, "beta": 108.89, "gamma": 102.53}, "sites": [["Na", "1a", 0, 0, 0], ["Na", "1g", 0, 0.5, 0.5], ["Na", "2i", 0.1878, 0.4825, 0.9009], ["Na", "2i", 0.1969, 0.0031, 0.4009], ["Na", "2i", 0.3833, 0.5038, 0.3035], ["Te", "2i", 0.4011, 0.9944, 0.7967], ["O", "2i", 0.0659, 0.7771, 0.7603], ["O", "2i", 0.2428, 0.2099, 0.6861], ["O", "2i", 0.2579, 0.7862, 0.1541], ["O", "2i", 0.4096, 0.7752, 0.5979], ["O", "2i", 0.4239, 0.1933, 0.0378]], "relaxed_in": "r²SCAN", "starting_structure": "a measured one from the Crystallography Open Database"}, "values": {"gap_slope_with_pressure_meV_per_GPa": 61.9, "gap_slope_with_log_volume_eV": -4.03, "least_direct_gap_slope_with_log_volume_eV": -4.24, "hydrostatic_bulk_modulus_GPa": 65.1}, "ground_state": {"method": "r²SCAN", "program": "dft", "energy_above_hull_meV_per_atom": 0, "band_gap_eV": 2.9, "band_gap_with_spin_orbit_eV": 2.9, "magnetic_order": "none"}, "notes_on_the_results": {"notes": ["With 2% less and more volume (steps of 0.02 in ln V), and the shape and atoms relaxed, the pressure changes by +1.37 and −1.23 GPa, which is a bulk modulus of 65.1 GPa. Each 1% of volume changes a by 0.31%, b by 0.40% and c by 0.32%, and the angles too.", "The r²SCAN gap changes by +82 meV when squeezed and by −79 meV when stretched, so dE/d ln V is −4.03 eV and dE/dP is 61.9 meV per GPa.", "The least direct gap changes by +86 meV when squeezed and by −83 meV when stretched, so its dE/d ln V is −4.24 eV and its dE/dP is 65.1 meV per GPa."]}, "run_times": {"this_property": ["r²SCAN relaxation in a fixed cell, 9 runs (20 atoms, 196 k-points): from 19 s (2 steps) to 58 s (5 steps) on 16 vCPUs (AMD EPYC), summing to 6.0 min.", "r²SCAN single point with band energies, 3 runs (20 atoms, 48 k-points): from 9 s (bands at 70 k-points) to 12 s (bands at 98 k-points) on 16 vCPUs (AMD EPYC), summing to 31 s.", "Together these used 1.7 vCPU-hours."]}}